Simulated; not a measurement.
{"formula": "Yb3Co2H12", "space_group": "P-3m1", "property": "band gap", "method": {"name": "HSE06, without phonons or spin–orbit coupling", "program": "dft", "known_error": "In our tests on two compounds of divalent ytterbium, HSE06's gap without spin–orbit coupling was 0.3 and 0.85 eV narrower than the measured one."}, "notes": ["If this gap lies between the filled and the empty d levels of Co, HSE06 may overstate it, since in pyrite it sets such levels over 1 eV farther apart than GW does (Zhang and Jiang, 2021, Front. Chem. 9, 747972).", "HSE06 with spin–orbit coupling isn't set up here for magnets.", "Spin–orbit coupling, which is left out, may change this gap.", "The remaining notes are on the crystal's structure and ground state.", "r²SCAN binds trivalent Yb too weakly, by about 0.6 eV for each Yb atom beyond its usual error, and divalent YbCl₂ by 0.4, in our tests against measurement."], "caution": "Some of these results are doubtful; see the notes after them.", "values": {"band_gap_eV": 1.28, "gap_type": "indirect, but nearly direct", "valence_top_at": "H", "conduction_bottom_at": "M", "least_direct_gap_eV": 1.29, "least_direct_gap_at": "M", "band_gap_with_spin_orbit_eV": null}, "structure": {"cell": {"a": 4.661, "c": 7.828}, "sites": [["Yb", "1a", 0, 0, 0], ["Yb", "2d", "1/3", "2/3", 0.3622], ["Co", "2d", "1/3", "2/3", 0.7477], ["H", "6i", 0.1774, 0.8226, 0.6324], ["H", "6i", 0.4877, 0.5123, 0.8639]], "relaxed_in": "r²SCAN", "starting_structure": "a guess, made by putting other elements into another crystal's structure, and relaxing or resizing it with learned potentials"}, "ground_state": {"method": "r²SCAN", "program": "dft", "energy_above_hull_meV_per_atom": 0, "band_gap_eV": 0.0, "band_gap_with_spin_orbit_eV": 0.0, "magnetic_order": "ferrimagnetic", "kind_of_order_is_decided_in_this_method": false}, "notes_on_the_results": {"notes": ["HSE06 loses the moments that r²SCAN has, so its result is for a state without any.", "The structure was relaxed as a metal's, since r²SCAN leaves it no gap.", "The remaining notes are on the crystal's structure and ground state.", "The magnetic order is undecided, since the lowest states are too close to rank with confidence. DFT often gives a metal weak moments that the real one lacks, so this one's may not be real.", "r²SCAN puts ytterbium's filled 4f states too high, which often closes a gap, and then makes its magnetic order unreliable. In that functional the crystal's electrons nearly fill whole bands, so the real one may well be a semiconductor.", "Spin–orbit coupling takes the ground state's density of states at the Fermi level from 0.52 to 1.38 per eV per atom. So large a change may come from a sharp peak, and is then unreliable.", "Its moment on Yb probably comes from its 4f states lying too high, since divalent Yb has none."]}, "run_times": {"this_property": ["HSE06 single point with band energies, 2 runs (17 atoms, 144 k-points, spin-polarised): 2.6 min (bands at 3 k-points) and 5.2 min (bands at 7 k-points) on 16 vCPUs (Intel Xeon)."]}}